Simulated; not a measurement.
{"material": "amorphous La₀.₆Ta₀.₄O₁.₁₆N₀.₅ on 4H-SiC", "family": "amorphous insulators on GaN and silicon carbide", "design": {"channel": "4H-SiC", "host": "La", "guest": "Ta", "share": 0.4, "nitrogen": 0.3}, "what": "one periodic stack of amorphous La₀.₆Ta₀.₄O₁.₁₆N₀.₅ and 4H-SiC(0001), with two interfaces", "formula": "La21Ta14C120H24N21O47Si120", "method": "Quenched from the melt with the learned potential PET-MAD, and partly relaxed in r²SCAN with the channel's inner planes held. The barriers use this stack's line-up, HSE06 edges for the channel, and dielectric-dependent PBE0 edges for the vibrating glass. The channel is two mirrored halves, whose backs are capped with hydrogen and face each other across a gap.", "check_against_measurements": {"summary": "Barriers for holes were compared with 18 photoemission values from three groups, mostly of simple oxides on GaN. A change of insulator within one group's values was 0.63 eV off, against 1.03 eV for predicting no change, but among the metal oxides alone it was hardly better than predicting no change. Barriers for electrons failed the same check (1.6 eV off, no better than no change), and oxynitrides, the interface's own dipole and the other properties are unchecked.", "properties": {"barrier for holes": {"bar": "missed, with an error in a change of 0.63 eV, where 0.5 was allowed and predicting no change gives 1.03", "least_change_taken_as_resolved": "0.65 eV"}}, "failed": {"barrier for electrons": "an error in a change of 1.63 eV, against a bar of 0.50 and 1.60 for predicting no change"}}, "known_limit": "Against 12 measured cases on GaN and SiC, ten of this method's conduction edges were within about 0.8 eV, as often high as low. MgO's was about 3 eV too low, and that of an oxide of Al and Ti 1.5 eV too high. So a change in the barrier for electrons between insulators was no better than predicting none.", "caveats": ["By our own rule, a cell is partly crystallised if its cations' strongest Bragg peak is over half a perfect crystal's. Glassy ones have 0.15 to 0.4 of it, and some lie between.", "The hybrid's gaps of these glasses can miss those of real films by about 2 eV either way. Silica's is 9.9 eV against a measured 8.9 (Afanas'ev and Stesmans, 2000), and MgO's barriers on GaN are 2.3 eV for holes and 0.1 for electrons, against a measured 1.2 and 2.8 (Supardan and colleagues, 2019)."], "quench_ps": 13.8, "partly_crystallised": false, "strongest_bragg_peak_of_the_cations": 0.22, "barriers_ev": {"electrons": 0.406, "holes": 0.593}, "r2scan_gap_at_one_k_point_ev": 1.579, "largest_force_left_ev_angstrom": 0.122, "structure_from_learned_potential": {"lattice_angstrom": [[9.228, 5.328, 0.0], [-9.228, 5.328, 0.0], [0.0, 0.0, 47.015]], "sites_fractional": [["Si", 0.998, 0.4917, 0.5826], ["Si", 0.1678, 0.8345, 0.5832], ["Si", 0.0011, 0.9992, 0.5811], ["Si", 0.1666, 0.334, 0.5814], ["Si", 0.3284, 0.6678, 0.5849], ["Si", 0.3301, 0.1667, 0.5833], ["Si", 0.4969, 0.4978, 0.5816], ["Si", 0.6634, 0.831, 0.5848], ["Si", 0.5001, 0.0017, 0.5832], ["Si", 0.6653, 0.3308, 0.5834], ["Si", 0.838, 0.6645, 0.5841], ["Si", 0.8365, 0.1652, 0.5812], ["C", 0.1627, 0.6641, 0.5701], ["C", 0.3338, 0.0016, 0.5699], ["C", 0.1667, 0.1668, 0.5689], ["C", 0.3327, 0.503, 0.5695], ["C", 0.4981, 0.8328, 0.5709], ["C", 0.499, 0.3314, 0.5695], ["C", 0.6684, 0.6658, 0.5711], ["C", 0.8307, 0.9954, 0.5693], ["C", 0.6679, 0.1661, 0.5699], ["C", 0.8324, 0.4963, 0.5703], ["C", 0.0003, 0.8317, 0.5695], ["C", 0.0003, 0.331, 0.568], ["Si", 0.166, 0.6661, 0.5297], ["Si", 0.3334, 0.0003, 0.5295], ["Si", 0.167, 0.1667, 0.5289], ["Si", 0.3331, 0.5012, 0.5293], ["Si", 0.4996, 0.8331, 0.53], ["Si", 0.4998, 0.3327, 0.5293], ["Si", 0.6674, 0.6671, 0.5299], ["Si", 0.8323, 0.9986, 0.5292], ["Si", 0.6666, 0.1666, 0.5294], ["Si", 0.833, 0.4994, 0.5296], ["Si", 0.9999, 0.8326, 0.5293], ["Si", 0.0002, 0.3333, 0.5286], ["C", 0.1667, 0.5, 0.5161], ["C", 0.3333, 0.8333, 0.5161], ["C", 0.1667, 1.0, 0.5161], ["C", 0.3333, 0.3333, 0.5161], ["C", 0.5, 0.6667, 0.5161], ["C", 0.5, 0.1667, 0.5161], ["C", 0.6667, 0.5, 0.5161], ["C", 0.8333, 0.8333, 0.5161], ["C", 0.6667, 1.0, 0.5161], ["C", 0.8333, 0.3333, 0.5161], ["C", 0.0, 0.6667, 0.5161], ["C", 0.0, 0.1667, 0.5161], ["Si", 0.1667, 0.5, 0.4758], ["Si", 0.3333, 0.8333, 0.4758], ["Si", 0.1667, 1.0, 0.4758], ["Si", 0.3333, 0.3333, 0.4758], ["Si", 0.5, 0.6667, 0.4758], ["Si", 0.5, 0.1667, 0.4758], ["Si", 0.6667, 0.5, 0.4758], ["Si", 0.8333, 0.8333, 0.4758], ["Si", 0.6667, 1.0, 0.4758], ["Si", 0.8333, 0.3333, 0.4758], ["Si", 0.0, 0.6667, 0.4758], ["Si", 0.0, 0.1667, 0.4758], ["C", 0.1667, 0.6667, 0.4624], ["C", 0.3333, 0.0, 0.4624], ["C", 0.1667, 0.1667, 0.4624], ["C", 0.3333, 0.5, 0.4624], ["C", 0.5, 0.8333, 0.4624], ["C", 0.5, 0.3333, 0.4624], ["C", 0.6667, 0.6667, 0.4624], ["C", 0.8333, 0.0, 0.4624], ["C", 0.6667, 0.1667, 0.4624], ["C", 0.8333, 0.5, 0.4624], ["C", 0.0, 0.8333, 0.4624], ["C", 0.0, 0.3333, 0.4624], ["Si", 0.1667, 0.6667, 0.4222], ["Si", 0.3333, 0.0, 0.4222], ["Si", 0.1667, 0.1667, 0.4222], ["Si", 0.3333, 0.5, 0.4222], ["Si", 0.5, 0.8333, 0.4222], ["Si", 0.5, 0.3333, 0.4222], ["Si", 0.6667, 0.6667, 0.4222], ["Si", 0.8333, 0.0, 0.4222], ["Si", 0.6667, 0.1667, 0.4222], ["Si", 0.8333, 0.5, 0.4222], ["Si", 0.0, 0.8333, 0.4222], ["Si", 0.0, 0.3333, 0.4222], ["C", 1.0, 0.5, 0.4089], ["C", 0.1667, 0.8333, 0.4089], ["C", 0.0, 0.0, 0.4089], ["C", 0.1667, 0.3333, 0.4089], ["C", 0.3333, 0.6667, 0.4089], ["C", 0.3333, 0.1667, 0.4089], ["C", 0.5, 0.5, 0.4089], ["C", 0.6667, 0.8333, 0.4089], ["C", 0.5, 1.0, 0.4089], ["C", 0.6667, 0.3333, 0.4089], ["C", 0.8333, 0.6667, 0.4089], ["C", 0.8333, 0.1667, 0.4089], ["Si", 1.0, 0.5, 0.3687], ["Si", 0.1667, 0.8333, 0.3687], ["Si", 0.0, 0.0, 0.3687], ["Si", 0.1667, 0.3333, 0.3687], ["Si", 0.3333, 0.6667, 0.3687], ["Si", 0.3333, 0.1667, 0.3687], ["Si", 0.5, 0.5, 0.3687], ["Si", 0.6667, 0.8333, 0.3687], ["Si", 0.5, 1.0, 0.3687], ["Si", 0.6667, 0.3333, 0.3687], ["Si", 0.8333, 0.6667, 0.3687], ["Si", 0.8333, 0.1667, 0.3687], ["C", 0.1667, 0.6667, 0.3553], ["C", 0.3333, 0.0, 0.3553], ["C", 0.1667, 0.1667, 0.3553], ["C", 0.3333, 0.5, 0.3553], ["C", 0.5, 0.8333, 0.3553], ["C", 0.5, 0.3333, 0.3553], ["C", 0.6667, 0.6667, 0.3553], ["C", 0.8333, 0.0, 0.3553], ["C", 0.6667, 0.1667, 0.3553], ["C", 0.8333, 0.5, 0.3553], ["C", 0.0, 0.8333, 0.3553], ["C", 0.0, 0.3333, 0.3553], ["H", 0.1667, 0.6667, 0.3325], ["H", 0.3333, 0.0, 0.3325], ["H", 0.1667, 0.1667, 0.3325], ["H", 0.3333, 0.5, 0.3325], ["H", 0.5, 0.8333, 0.3325], ["H", 0.5, 0.3333, 0.3325], ["H", 0.6667, 0.6667, 0.3325], ["H", 0.8333, 0.0, 0.3325], ["H", 0.6667, 0.1667, 0.3325], ["H", 0.8333, 0.5, 0.3325], ["H", 0.0, 0.8333, 0.3325], ["H", 0.0, 0.3333, 0.3325], ["Si", 0.0006, 0.5078, 0.0007], ["Si", 0.1691, 0.8368, 0.0008], ["Si", 0.005, 0.0019, 0.997], ["Si", 0.1643, 0.3395, 0.9996], ["Si", 0.335, 0.6746, 0.9993], ["Si", 0.3377, 0.1711, 0.0041], ["Si", 0.497, 0.4977, 0.998], ["Si", 0.6686, 0.8371, 0.9972], ["Si", 0.5037, 0.0056, 0.9997], ["Si", 0.6687, 0.3357, 0.0005], ["Si", 0.826, 0.662, 0.0001], ["Si", 0.8336, 0.1699, 1.0], ["C", 0.1691, 0.6714, 0.014], ["C", 0.3355, 0.0021, 0.0141], ["C", 0.1668, 0.1707, 0.0129], ["C", 0.3331, 0.5044, 0.0123], ["C", 0.503, 0.8378, 0.013], ["C", 0.5034, 0.3377, 0.0144], ["C", 0.6627, 0.668, 0.0124], ["C", 0.8374, 0.0026, 0.0117], ["C", 0.668, 0.169, 0.0138], ["C", 0.8328, 0.5018, 0.0145], ["C", 0.9984, 0.833, 0.0121], ["C", 0.9986, 0.3374, 0.0133], ["Si", 0.1673, 0.6674, 0.0538], ["Si", 0.3341, 0.0003, 0.0541], ["Si", 0.1666, 0.1673, 0.0534], ["Si", 0.3337, 0.5012, 0.0529], ["Si", 0.501, 0.834, 0.0531], ["Si", 0.5006, 0.3343, 0.054], ["Si", 0.6654, 0.667, 0.0528], ["Si", 0.8341, 1.0, 0.0525], ["Si", 0.6669, 0.1668, 0.0536], ["Si", 0.8331, 0.5003, 0.0539], ["Si", 0.9992, 0.8332, 0.0529], ["Si", 0.9996, 0.3339, 0.0534], ["C", 0.1667, 0.5, 0.0668], ["C", 0.3333, 0.8333, 0.0668], ["C", 0.1667, 1.0, 0.0668], ["C", 0.3333, 0.3333, 0.0668], ["C", 0.5, 0.6667, 0.0668], ["C", 0.5, 0.1667, 0.0668], ["C", 0.6667, 0.5, 0.0668], ["C", 0.8333, 0.8333, 0.0668], ["C", 0.6667, 1.0, 0.0668], ["C", 0.8333, 0.3333, 0.0668], ["C", 0.0, 0.6667, 0.0668], ["C", 0.0, 0.1667, 0.0668], ["Si", 0.1667, 0.5, 0.1071], ["Si", 0.3333, 0.8333, 0.1071], ["Si", 0.1667, 1.0, 0.1071], ["Si", 0.3333, 0.3333, 0.1071], ["Si", 0.5, 0.6667, 0.1071], ["Si", 0.5, 0.1667, 0.1071], ["Si", 0.6667, 0.5, 0.1071], ["Si", 0.8333, 0.8333, 0.1071], ["Si", 0.6667, 1.0, 0.1071], ["Si", 0.8333, 0.3333, 0.1071], ["Si", 0.0, 0.6667, 0.1071], ["Si", 0.0, 0.1667, 0.1071], ["C", 0.1667, 0.6667, 0.1205], ["C", 0.3333, 0.0, 0.1205], ["C", 0.1667, 0.1667, 0.1205], ["C", 0.3333, 0.5, 0.1205], ["C", 0.5, 0.8333, 0.1205], ["C", 0.5, 0.3333, 0.1205], ["C", 0.6667, 0.6667, 0.1205], ["C", 0.8333, 0.0, 0.1205], ["C", 0.6667, 0.1667, 0.1205], ["C", 0.8333, 0.5, 0.1205], ["C", 0.0, 0.8333, 0.1205], ["C", 0.0, 0.3333, 0.1205], ["Si", 0.1667, 0.6667, 0.1607], ["Si", 0.3333, 0.0, 0.1607], ["Si", 0.1667, 0.1667, 0.1607], ["Si", 0.3333, 0.5, 0.1607], ["Si", 0.5, 0.8333, 0.1607], ["Si", 0.5, 0.3333, 0.1607], ["Si", 0.6667, 0.6667, 0.1607], ["Si", 0.8333, 0.0, 0.1607], ["Si", 0.6667, 0.1667, 0.1607], ["Si", 0.8333, 0.5, 0.1607], ["Si", 0.0, 0.8333, 0.1607], ["Si", 0.0, 0.3333, 0.1607], ["C", 1.0, 0.5, 0.1739], ["C", 0.1667, 0.8333, 0.1739], ["C", 0.0, 0.0, 0.1739], ["C", 0.1667, 0.3333, 0.1739], ["C", 0.3333, 0.6667, 0.1739], ["C", 0.3333, 0.1667, 0.1739], ["C", 0.5, 0.5, 0.1739], ["C", 0.6667, 0.8333, 0.1739], ["C", 0.5, 1.0, 0.1739], ["C", 0.6667, 0.3333, 0.1739], ["C", 0.8333, 0.6667, 0.1739], ["C", 0.8333, 0.1667, 0.1739], ["Si", 1.0, 0.5, 0.2142], ["Si", 0.1667, 0.8333, 0.2142], ["Si", 0.0, 0.0, 0.2142], ["Si", 0.1667, 0.3333, 0.2142], ["Si", 0.3333, 0.6667, 0.2142], ["Si", 0.3333, 0.1667, 0.2142], ["Si", 0.5, 0.5, 0.2142], ["Si", 0.6667, 0.8333, 0.2142], ["Si", 0.5, 1.0, 0.2142], ["Si", 0.6667, 0.3333, 0.2142], ["Si", 0.8333, 0.6667, 0.2142], ["Si", 0.8333, 0.1667, 0.2142], ["C", 0.1667, 0.6667, 0.2276], ["C", 0.3333, 0.0, 0.2276], ["C", 0.1667, 0.1667, 0.2276], ["C", 0.3333, 0.5, 0.2276], ["C", 0.5, 0.8333, 0.2276], ["C", 0.5, 0.3333, 0.2276], ["C", 0.6667, 0.6667, 0.2276], ["C", 0.8333, 0.0, 0.2276], ["C", 0.6667, 0.1667, 0.2276], ["C", 0.8333, 0.5, 0.2276], ["C", 0.0, 0.8333, 0.2276], ["C", 0.0, 0.3333, 0.2276], ["H", 0.1667, 0.6667, 0.2504], ["H", 0.3333, 0.0, 0.2504], ["H", 0.1667, 0.1667, 0.2504], ["H", 0.3333, 0.5, 0.2504], ["H", 0.5, 0.8333, 0.2504], ["H", 0.5, 0.3333, 0.2504], ["H", 0.6667, 0.6667, 0.2504], ["H", 0.8333, 0.0, 0.2504], ["H", 0.6667, 0.1667, 0.2504], ["H", 0.8333, 0.5, 0.2504], ["H", 0.0, 0.8333, 0.2504], ["H", 0.0, 0.3333, 0.2504], ["O", 0.7588, 0.8838, 0.8397], ["La", 0.504, 0.0489, 0.803], ["La", 0.1714, 0.0813, 0.8142], ["O", 0.6681, 0.3396, 0.9664], ["O", 0.5631, 0.0825, 0.7322], ["N", 0.6642, 0.8344, 0.6223], ["La", 0.009, 0.0975, 0.7055], ["N", 0.3958, 0.5445, 0.7199], ["O", 0.0349, 0.0087, 0.9628], ["Ta", 0.664, 0.0016, 0.9402], ["N", 0.4073, 0.547, 0.8029], ["O", 0.8519, 0.6562, 0.619], ["O", 0.6529, 0.3168, 0.6188], ["O", 0.2962, 0.9879, 0.9128], ["La", 0.2105, 0.7872, 0.8694], ["O", 0.8229, 0.1714, 0.9649], ["O", 0.1874, 0.3499, 0.909], ["Ta", 0.2364, 0.4931, 0.6952], ["Ta", 0.1496, 0.7545, 0.7846], ["O", 0.0216, 0.442, 0.6723], ["La", 0.3357, 0.3685, 0.7576], ["O", 0.0784, 0.9249, 0.7132], ["La", 0.7732, 0.7089, 0.8689], ["O", 0.1482, 0.7353, 0.7446], ["O", 0.1208, 0.3634, 0.7258], ["N", 0.4416, 0.2728, 0.8016], ["N", 0.7003, 0.5864, 0.7011], ["O", 0.8031, 0.4403, 0.7491], ["La", 0.6211, 0.3266, 0.7156], ["Ta", 0.6545, 0.9707, 0.7381], ["O", 0.0438, 0.1885, 0.8518], ["O", 0.1172, 0.2119, 0.7817], ["O", 0.0043, 0.0037, 0.6161], ["O", 0.7698, 0.8381, 0.7423], ["N", 0.1699, 0.2981, 0.6726], ["O", 0.1875, 0.8489, 0.9661], ["N", 0.6617, 0.6242, 0.9129], ["O", 0.3378, 0.6947, 0.9646], ["N", 0.3293, 0.1776, 0.6209], ["O", 0.1546, 0.3361, 0.965], ["La", 0.6864, 0.7661, 0.7941], ["La", 0.4529, 0.1667, 0.8779], ["O", 0.569, 0.0788, 0.8512], ["La", 0.7852, 0.0947, 0.8566], ["O", 0.4838, 0.4865, 0.6163], ["La", 0.2571, 0.2097, 0.9435], ["Ta", 0.4834, 0.1745, 0.6407], ["O", 0.3182, 0.6806, 0.6194], ["O", 0.4007, 0.5448, 0.663], ["O", 0.7789, 0.2383, 0.8061], ["O", 0.2698, 0.0104, 0.8484], ["Ta", 0.6464, 0.4657, 0.9364], ["O", 0.6058, 0.5657, 0.7575], ["La", 0.6677, 0.61, 0.6512], ["La", 0.3046, 0.9709, 0.7232], ["N", 0.4883, 0.4741, 0.9621], ["Ta", 0.0064, 0.3026, 0.6458], ["N", 0.6719, 0.8529, 0.9605], ["La", 0.4555, 0.6281, 0.9292], ["La", 0.9154, 0.7078, 0.7357], ["O", 0.5799, 0.8304, 0.7066], ["La", 0.4629, 0.8268, 0.6558], ["Ta", 0.4716, 0.4306, 0.8244], ["La", 0.9621, 0.2973, 0.7703], ["O", 0.8058, 0.6402, 0.9658], ["O", 0.1715, 0.8388, 0.6177], ["N", 0.2, 0.5253, 0.8565], ["O", 0.8567, 0.1661, 0.6158], ["O", 0.7946, 0.1247, 0.9085], ["N", 0.3604, 0.3356, 0.8593], ["N", 0.3039, 0.7838, 0.8168], ["La", 0.7947, 0.4646, 0.7981], ["O", 0.4998, 0.0188, 0.6185], ["O", 0.9933, 0.4654, 0.6177], ["Ta", 0.2552, 0.5868, 0.817], ["O", 0.1832, 0.6954, 0.9172], ["O", 0.8464, 0.124, 0.7352], ["N", 0.5976, 0.9141, 0.7757], ["O", 0.2715, 0.969, 0.7796], ["Ta", 0.3415, 0.8678, 0.9369], ["Ta", 0.3209, 0.3516, 0.6439], ["N", 0.5048, 0.0089, 0.963], ["N", 0.4987, 0.874, 0.9148], ["O", 0.4855, 0.3027, 0.9182], ["O", 0.999, 0.7677, 0.8811], ["N", 0.0895, 0.5368, 0.7931], ["N", 0.8794, 0.1237, 0.6665], ["O", 0.8258, 0.4816, 0.9187], ["O", 0.2544, 0.6817, 0.6849], ["O", 0.8576, 0.8526, 0.6674], ["La", 0.0665, 0.6628, 0.6477], ["O", 0.3899, 0.2224, 0.7293], ["Ta", 0.6035, 0.6614, 0.723], ["Ta", 0.1952, 0.3507, 0.8692], ["Ta", 0.8484, 0.9706, 0.6399], ["N", 0.1698, 0.3351, 0.6179], ["O", 0.4434, 0.0486, 0.6727], ["O", 0.004, 0.5239, 0.9666], ["La", 0.9681, 0.3685, 0.9319], ["La", 0.9829, 0.7357, 0.9322], ["N", 0.6753, 0.555, 0.8284], ["O", 0.4928, 0.3326, 0.6642], ["N", 0.9655, 0.7383, 0.7898]]}, "structure_after_r2scan": {"lattice_angstrom": [[9.228, 5.328, 0.0], [-9.228, 5.328, 0.0], [0.0, 0.0, 47.015]], "sites_fractional": [["Si", 0.9984, 0.4923, 0.5827], ["Si", 0.1674, 0.8328, 0.5834], ["Si", 0.0014, 0.9993, 0.5811], ["Si", 0.1668, 0.3339, 0.5813], ["Si", 0.3295, 0.6673, 0.5844], ["Si", 0.3293, 0.1658, 0.5829], ["Si", 0.4966, 0.4976, 0.5814], ["Si", 0.6634, 0.8311, 0.5848], ["Si", 0.4998, 0.001, 0.5827], ["Si", 0.6654, 0.3304, 0.583], ["Si", 0.8374, 0.6637, 0.584], ["Si", 0.837, 0.166, 0.5811], ["C", 0.1632, 0.6638, 0.5699], ["C", 0.3329, 0.0003, 0.5698], ["C", 0.1662, 0.1665, 0.5687], ["C", 0.333, 0.5025, 0.5691], ["C", 0.4987, 0.833, 0.5706], ["C", 0.499, 0.3313, 0.5694], ["C", 0.668, 0.6656, 0.571], ["C", 0.8312, 0.9959, 0.5693], ["C", 0.6681, 0.1658, 0.5696], ["C", 0.8326, 0.4963, 0.5701], ["C", 0.0005, 0.8316, 0.5696], ["C", 0.0006, 0.3316, 0.568], ["Si", 0.1659, 0.6659, 0.5297], ["Si", 0.333, 0.0, 0.5295], ["Si", 0.1669, 0.1667, 0.5289], ["Si", 0.333, 0.5009, 0.5293], ["Si", 0.4998, 0.8331, 0.5299], ["Si", 0.4998, 0.3326, 0.5293], ["Si", 0.6673, 0.667, 0.53], ["Si", 0.8322, 0.9986, 0.5293], ["Si", 0.6668, 0.1665, 0.5294], ["Si", 0.8331, 0.4993, 0.5297], ["Si", 0.9999, 0.8325, 0.5295], ["Si", 0.0003, 0.3334, 0.5287], ["C", 0.1667, 0.5, 0.5161], ["C", 0.3333, 0.8333, 0.5161], ["C", 0.1667, 1.0, 0.5161], ["C", 0.3333, 0.3333, 0.5161], ["C", 0.5, 0.6667, 0.5161], ["C", 0.5, 0.1667, 0.5161], ["C", 0.6667, 0.5, 0.5161], ["C", 0.8333, 0.8333, 0.5161], ["C", 0.6667, 1.0, 0.5161], ["C", 0.8333, 0.3333, 0.5161], ["C", 0.0, 0.6667, 0.5161], ["C", 0.0, 0.1667, 0.5161], ["Si", 0.1667, 0.5, 0.4758], ["Si", 0.3333, 0.8333, 0.4758], ["Si", 0.1667, 1.0, 0.4758], ["Si", 0.3333, 0.3333, 0.4758], ["Si", 0.5, 0.6667, 0.4758], ["Si", 0.5, 0.1667, 0.4758], ["Si", 0.6667, 0.5, 0.4758], ["Si", 0.8333, 0.8333, 0.4758], ["Si", 0.6667, 1.0, 0.4758], ["Si", 0.8333, 0.3333, 0.4758], ["Si", 0.0, 0.6667, 0.4758], ["Si", 0.0, 0.1667, 0.4758], ["C", 0.1667, 0.6667, 0.4624], ["C", 0.3333, 0.0, 0.4624], ["C", 0.1667, 0.1667, 0.4624], ["C", 0.3333, 0.5, 0.4624], ["C", 0.5, 0.8333, 0.4624], ["C", 0.5, 0.3333, 0.4624], ["C", 0.6667, 0.6667, 0.4624], ["C", 0.8333, 0.0, 0.4624], ["C", 0.6667, 0.1667, 0.4624], ["C", 0.8333, 0.5, 0.4624], ["C", 0.0, 0.8333, 0.4624], ["C", 0.0, 0.3333, 0.4624], ["Si", 0.1667, 0.6667, 0.4222], ["Si", 0.3333, 0.0, 0.4222], ["Si", 0.1667, 0.1667, 0.4222], ["Si", 0.3333, 0.5, 0.4222], ["Si", 0.5, 0.8333, 0.4222], ["Si", 0.5, 0.3333, 0.4222], ["Si", 0.6667, 0.6667, 0.4222], ["Si", 0.8333, 0.0, 0.4222], ["Si", 0.6667, 0.1667, 0.4222], ["Si", 0.8333, 0.5, 0.4222], ["Si", 0.0, 0.8333, 0.4222], ["Si", 0.0, 0.3333, 0.4222], ["C", 1.0, 0.5, 0.4089], ["C", 0.1667, 0.8333, 0.4089], ["C", 0.0, 0.0, 0.4089], ["C", 0.1667, 0.3333, 0.4089], ["C", 0.3333, 0.6667, 0.4089], ["C", 0.3333, 0.1667, 0.4089], ["C", 0.5, 0.5, 0.4089], ["C", 0.6667, 0.8333, 0.4089], ["C", 0.5, 1.0, 0.4089], ["C", 0.6667, 0.3333, 0.4089], ["C", 0.8333, 0.6667, 0.4089], ["C", 0.8333, 0.1667, 0.4089], ["Si", 1.0, 0.5, 0.3687], ["Si", 0.1667, 0.8333, 0.3687], ["Si", 0.0, 0.0, 0.3687], ["Si", 0.1667, 0.3333, 0.3687], ["Si", 0.3333, 0.6667, 0.3687], ["Si", 0.3333, 0.1667, 0.3687], ["Si", 0.5, 0.5, 0.3687], ["Si", 0.6667, 0.8333, 0.3687], ["Si", 0.5, 1.0, 0.3687], ["Si", 0.6667, 0.3333, 0.3687], ["Si", 0.8333, 0.6667, 0.3687], ["Si", 0.8333, 0.1667, 0.3687], ["C", 0.1667, 0.6667, 0.3553], ["C", 0.3333, 0.0, 0.3553], ["C", 0.1667, 0.1667, 0.3553], ["C", 0.3333, 0.5, 0.3553], ["C", 0.5, 0.8333, 0.3553], ["C", 0.5, 0.3333, 0.3553], ["C", 0.6667, 0.6667, 0.3553], ["C", 0.8333, 0.0, 0.3553], ["C", 0.6667, 0.1667, 0.3553], ["C", 0.8333, 0.5, 0.3553], ["C", 0.0, 0.8333, 0.3553], ["C", 0.0, 0.3333, 0.3553], ["H", 0.1667, 0.6667, 0.3325], ["H", 0.3333, 0.0, 0.3325], ["H", 0.1667, 0.1667, 0.3325], ["H", 0.3333, 0.5, 0.3325], ["H", 0.5, 0.8333, 0.3325], ["H", 0.5, 0.3333, 0.3325], ["H", 0.6667, 0.6667, 0.3325], ["H", 0.8333, 0.0, 0.3325], ["H", 0.6667, 0.1667, 0.3325], ["H", 0.8333, 0.5, 0.3325], ["H", 0.0, 0.8333, 0.3325], ["H", 0.0, 0.3333, 0.3325], ["Si", 0.9996, 0.5061, 0.0006], ["Si", 0.1669, 0.8329, 0.0004], ["Si", 0.0033, 0.9987, 0.997], ["Si", 0.1637, 0.3403, 0.9996], ["Si", 0.3349, 0.6734, 0.9994], ["Si", 0.3363, 0.1687, 0.0094], ["Si", 0.4948, 0.4958, 0.9978], ["Si", 0.6669, 0.8341, 0.9978], ["Si", 0.5039, 0.0029, 0.9999], ["Si", 0.6691, 0.3325, 0.0006], ["Si", 0.8241, 0.6589, 0.9995], ["Si", 0.8328, 0.1678, 0.0007], ["C", 0.1684, 0.6696, 0.014], ["C", 0.334, 0.9999, 0.0138], ["C", 0.1673, 0.1698, 0.0124], ["C", 0.3326, 0.5031, 0.0123], ["C", 0.5022, 0.836, 0.0134], ["C", 0.5026, 0.3354, 0.0143], ["C", 0.6617, 0.665, 0.0123], ["C", 0.8373, 0.0007, 0.0119], ["C", 0.667, 0.1668, 0.0142], ["C", 0.8318, 0.4999, 0.0144], ["C", 0.9971, 0.8304, 0.0118], ["C", 0.9982, 0.336, 0.0135], ["Si", 0.1667, 0.6668, 0.0536], ["Si", 0.3338, 0.9989, 0.0546], ["Si", 0.1659, 0.1672, 0.0541], ["Si", 0.3337, 0.5017, 0.0528], ["Si", 0.5011, 0.8337, 0.0531], ["Si", 0.5015, 0.3348, 0.0546], ["Si", 0.665, 0.6666, 0.0526], ["Si", 0.8337, 0.999, 0.0525], ["Si", 0.6671, 0.1664, 0.0537], ["Si", 0.8333, 0.4999, 0.0537], ["Si", 0.9981, 0.8318, 0.0527], ["Si", 0.9996, 0.3344, 0.0534], ["C", 0.1667, 0.5, 0.0668], ["C", 0.3333, 0.8333, 0.0668], ["C", 0.1667, 1.0, 0.0668], ["C", 0.3333, 0.3333, 0.0668], ["C", 0.5, 0.6667, 0.0668], ["C", 0.5, 0.1667, 0.0668], ["C", 0.6667, 0.5, 0.0668], ["C", 0.8333, 0.8333, 0.0668], ["C", 0.6667, 1.0, 0.0668], ["C", 0.8333, 0.3333, 0.0668], ["C", 0.0, 0.6667, 0.0668], ["C", 0.0, 0.1667, 0.0668], ["Si", 0.1667, 0.5, 0.1071], ["Si", 0.3333, 0.8333, 0.1071], ["Si", 0.1667, 1.0, 0.1071], ["Si", 0.3333, 0.3333, 0.1071], ["Si", 0.5, 0.6667, 0.1071], ["Si", 0.5, 0.1667, 0.1071], ["Si", 0.6667, 0.5, 0.1071], ["Si", 0.8333, 0.8333, 0.1071], ["Si", 0.6667, 1.0, 0.1071], ["Si", 0.8333, 0.3333, 0.1071], ["Si", 0.0, 0.6667, 0.1071], ["Si", 0.0, 0.1667, 0.1071], ["C", 0.1667, 0.6667, 0.1205], ["C", 0.3333, 0.0, 0.1205], ["C", 0.1667, 0.1667, 0.1205], ["C", 0.3333, 0.5, 0.1205], ["C", 0.5, 0.8333, 0.1205], ["C", 0.5, 0.3333, 0.1205], ["C", 0.6667, 0.6667, 0.1205], ["C", 0.8333, 0.0, 0.1205], ["C", 0.6667, 0.1667, 0.1205], ["C", 0.8333, 0.5, 0.1205], ["C", 0.0, 0.8333, 0.1205], ["C", 0.0, 0.3333, 0.1205], ["Si", 0.1667, 0.6667, 0.1607], ["Si", 0.3333, 0.0, 0.1607], ["Si", 0.1667, 0.1667, 0.1607], ["Si", 0.3333, 0.5, 0.1607], ["Si", 0.5, 0.8333, 0.1607], ["Si", 0.5, 0.3333, 0.1607], ["Si", 0.6667, 0.6667, 0.1607], ["Si", 0.8333, 0.0, 0.1607], ["Si", 0.6667, 0.1667, 0.1607], ["Si", 0.8333, 0.5, 0.1607], ["Si", 0.0, 0.8333, 0.1607], ["Si", 0.0, 0.3333, 0.1607], ["C", 1.0, 0.5, 0.1739], ["C", 0.1667, 0.8333, 0.1739], ["C", 0.0, 0.0, 0.1739], ["C", 0.1667, 0.3333, 0.1739], ["C", 0.3333, 0.6667, 0.1739], ["C", 0.3333, 0.1667, 0.1739], ["C", 0.5, 0.5, 0.1739], ["C", 0.6667, 0.8333, 0.1739], ["C", 0.5, 1.0, 0.1739], ["C", 0.6667, 0.3333, 0.1739], ["C", 0.8333, 0.6667, 0.1739], ["C", 0.8333, 0.1667, 0.1739], ["Si", 1.0, 0.5, 0.2142], ["Si", 0.1667, 0.8333, 0.2142], ["Si", 0.0, 0.0, 0.2142], ["Si", 0.1667, 0.3333, 0.2142], ["Si", 0.3333, 0.6667, 0.2142], ["Si", 0.3333, 0.1667, 0.2142], ["Si", 0.5, 0.5, 0.2142], ["Si", 0.6667, 0.8333, 0.2142], ["Si", 0.5, 1.0, 0.2142], ["Si", 0.6667, 0.3333, 0.2142], ["Si", 0.8333, 0.6667, 0.2142], ["Si", 0.8333, 0.1667, 0.2142], ["C", 0.1667, 0.6667, 0.2276], ["C", 0.3333, 0.0, 0.2276], ["C", 0.1667, 0.1667, 0.2276], ["C", 0.3333, 0.5, 0.2276], ["C", 0.5, 0.8333, 0.2276], ["C", 0.5, 0.3333, 0.2276], ["C", 0.6667, 0.6667, 0.2276], ["C", 0.8333, 0.0, 0.2276], ["C", 0.6667, 0.1667, 0.2276], ["C", 0.8333, 0.5, 0.2276], ["C", 0.0, 0.8333, 0.2276], ["C", 0.0, 0.3333, 0.2276], ["H", 0.1667, 0.6667, 0.2504], ["H", 0.3333, 0.0, 0.2504], ["H", 0.1667, 0.1667, 0.2504], ["H", 0.3333, 0.5, 0.2504], ["H", 0.5, 0.8333, 0.2504], ["H", 0.5, 0.3333, 0.2504], ["H", 0.6667, 0.6667, 0.2504], ["H", 0.8333, 0.0, 0.2504], ["H", 0.6667, 0.1667, 0.2504], ["H", 0.8333, 0.5, 0.2504], ["H", 0.0, 0.8333, 0.2504], ["H", 0.0, 0.3333, 0.2504], ["O", 0.7346, 0.8402, 0.8418], ["La", 0.4992, 0.0325, 0.8016], ["La", 0.1588, 0.0533, 0.8102], ["O", 0.663, 0.332, 0.9666], ["O", 0.5642, 0.0663, 0.7299], ["N", 0.6646, 0.8357, 0.6223], ["La", 0.015, 0.0913, 0.7039], ["N", 0.39, 0.5341, 0.721], ["O", 0.0391, 0.0108, 0.963], ["Ta", 0.6628, 0.9974, 0.9419], ["N", 0.3926, 0.5253, 0.802], ["O", 0.8495, 0.655, 0.6188], ["O", 0.6522, 0.315, 0.6184], ["O", 0.2877, 0.9744, 0.9127], ["La", 0.2081, 0.7698, 0.8686], ["O", 0.8213, 0.168, 0.9659], ["O", 0.1763, 0.3314, 0.9089], ["Ta", 0.2378, 0.4933, 0.6954], ["Ta", 0.1361, 0.7325, 0.7844], ["O", 0.0209, 0.4445, 0.6721], ["La", 0.3274, 0.3488, 0.7569], ["O", 0.0803, 0.9113, 0.7107], ["La", 0.7667, 0.6698, 0.8681], ["O", 0.1386, 0.7148, 0.7444], ["O", 0.1141, 0.3563, 0.7244], ["N", 0.4265, 0.2551, 0.7995], ["N", 0.6939, 0.5764, 0.6999], ["O", 0.8061, 0.433, 0.7427], ["La", 0.6119, 0.3074, 0.7121], ["Ta", 0.653, 0.9528, 0.7372], ["O", 0.0067, 0.1697, 0.8537], ["O", 0.1055, 0.193, 0.7801], ["O", 0.0058, 0.0052, 0.616], ["O", 0.7612, 0.8177, 0.7426], ["N", 0.1709, 0.3007, 0.672], ["O", 0.1887, 0.8465, 0.9658], ["N", 0.6512, 0.6095, 0.9122], ["O", 0.3382, 0.6915, 0.9648], ["N", 0.328, 0.1764, 0.6204], ["O", 0.1518, 0.3342, 0.9651], ["La", 0.6692, 0.7429, 0.7946], ["La", 0.4392, 0.1522, 0.8762], ["O", 0.5778, 0.0831, 0.8503], ["La", 0.7526, 0.0386, 0.8645], ["O", 0.4824, 0.4885, 0.6161], ["La", 0.2512, 0.2102, 0.9423], ["Ta", 0.483, 0.173, 0.6399], ["O", 0.3233, 0.6788, 0.6187], ["O", 0.3991, 0.5455, 0.6633], ["O", 0.7424, 0.2272, 0.7937], ["O", 0.2625, 0.9905, 0.8468], ["Ta", 0.6402, 0.4553, 0.9362], ["O", 0.6042, 0.5432, 0.7575], ["La", 0.6653, 0.6144, 0.6508], ["La", 0.3026, 0.9514, 0.7232], ["N", 0.4816, 0.4626, 0.962], ["Ta", 0.0086, 0.3058, 0.6457], ["N", 0.6667, 0.8457, 0.9613], ["La", 0.4539, 0.6249, 0.9288], ["La", 0.9118, 0.6969, 0.7337], ["O", 0.5809, 0.8156, 0.7052], ["La", 0.4589, 0.8228, 0.655], ["Ta", 0.4486, 0.4048, 0.824], ["La", 0.9537, 0.2914, 0.7662], ["O", 0.8023, 0.6354, 0.9652], ["O", 0.1702, 0.833, 0.618], ["N", 0.1911, 0.5078, 0.8562], ["O", 0.8575, 0.1666, 0.6157], ["O", 0.8007, 0.1204, 0.9113], ["N", 0.3304, 0.3034, 0.8577], ["N", 0.294, 0.763, 0.8168], ["La", 0.7559, 0.4438, 0.7916], ["O", 0.4984, 0.0174, 0.6178], ["O", 0.9947, 0.4683, 0.6178], ["Ta", 0.2414, 0.5662, 0.8164], ["O", 0.1922, 0.6831, 0.9175], ["O", 0.8469, 0.1009, 0.734], ["N", 0.586, 0.8907, 0.7743], ["O", 0.2655, 0.9482, 0.7785], ["Ta", 0.3418, 0.8617, 0.9365], ["Ta", 0.3208, 0.3511, 0.6433], ["N", 0.503, 0.0042, 0.9633], ["N", 0.5055, 0.8777, 0.914], ["O", 0.4814, 0.2924, 0.9179], ["O", 0.9968, 0.7452, 0.882], ["N", 0.076, 0.5185, 0.7929], ["N", 0.8813, 0.1262, 0.6664], ["O", 0.8195, 0.4702, 0.9189], ["O", 0.2557, 0.6841, 0.6854], ["O", 0.8615, 0.8564, 0.6666], ["La", 0.057, 0.6634, 0.649], ["O", 0.3818, 0.2025, 0.7278], ["Ta", 0.598, 0.6448, 0.7233], ["Ta", 0.1719, 0.3275, 0.8687], ["Ta", 0.8492, 0.974, 0.6393], ["N", 0.1706, 0.336, 0.6177], ["O", 0.4475, 0.0515, 0.6723], ["O", 0.0024, 0.5218, 0.9665], ["La", 0.9677, 0.3608, 0.9325], ["La", 0.9857, 0.7224, 0.9323], ["N", 0.6516, 0.5215, 0.8287], ["O", 0.4949, 0.3323, 0.6631], ["N", 0.9586, 0.73, 0.7894]]}, "definitions": "The barrier for holes is the channel's valence edge less the insulator's, and that for electrons is the insulator's conduction edge less the channel's. By our own rule, the glass's valence edge passes over one filled level for every 20 anions, which in oxides usually puts it 0.2 to 0.7 eV under the highest, and with nitrogen can put it further. Its conduction edge passes over up to as many empty levels that are spread over fewer than ten atoms.", "run_times": ["r²SCAN and HSE06 on the channel's crystal (8 atoms): 8 s on 16 vCPUs (Intel Xeon).", "melt, quench and vibrations of the glass with PET-MAD, 6 runs (93 atoms): 673 to 1,514 s each on 4 vCPUs (AMD EPYC, Intel Xeon).", "r²SCAN relaxation of the glass in the DFT code, 6 runs (93 atoms): 233 to 948 s each on 16 vCPUs (Intel Xeon).", "levels of the glass in the DFT code, once with HSE06 and twice with dielectric-dependent PBE0, 6 runs (93 atoms): 423 to 927 s each on 16 vCPUs (Intel Xeon).", "melt and quench of the insulator on the channel with PET-MAD, 10 runs (271 atoms): 993 to 2,870 s each on 16 vCPUs (AMD EPYC).", "r²SCAN relaxation of the stack in the DFT code, 10 runs (367 atoms): 257 to 875 s each on 16 vCPUs (Intel Xeon)."]}